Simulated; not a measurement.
{"formula": "NaCuGa2Se4", "space_group": "I-4", "property": "band gap", "method": {"name": "HSE06, without phonons or spin–orbit coupling, but for the values that name the coupling", "program": "dft", "known_error": "In our tests on 80 compounds of Cu or Ag, HSE06 missed the measured gap by 0.35 eV on average, and was usually too narrow."}, "structure": {"cell": {"a": 5.947, "c": 10.941}, "sites": [["Na", "2a", 0, 0, 0], ["Cu", "2c", 0, 0.5, 0.25], ["Ga", "2b", 0, 0, 0.5], ["Ga", "2d", 0, 0.5, 0.75], ["Se", "8g", 0.2253, 0.2286, 0.6353]], "relaxed_in": "r²SCAN", "starting_structure": "a calculated one from the Open Quantum Materials Database"}, "values": {"band_gap_eV": 1.8, "gap_type": "direct", "valence_top_at": "Γ", "conduction_bottom_at": "Γ", "least_direct_gap_eV": 1.8, "band_gap_with_spin_orbit_eV": 1.78}, "ground_state": {"method": "r²SCAN", "program": "dft", "energy_above_hull_meV_per_atom": 54, "band_gap_eV": 1.0, "magnetic_order": "none"}, "notes_on_the_results": {"notes": ["The gap with spin–orbit coupling is HSE06's, less the 0.02 eV that the coupling takes from the gap in r²SCAN on this structure."]}, "run_times": {"this_property": ["HSE06 single point with band energies (8 atoms, 75 k-points, bands at 5 k-points): 47 s on 16 vCPUs (Intel Xeon).", "r²SCAN+SOC single point with band energies (8 atoms, 4×4×4 k-mesh, with a search for the band edges over many further k-points): 33 s on 16 vCPUs (Intel Xeon).", "Together these used 21 vCPU-minutes.", "Of these, the runs added for a study of the band edges with spin–orbit coupling (methods run: r²SCAN+SOC) used 8.8 vCPU-minutes.", "A calculation may also rest on runs that weren't added for it."]}}